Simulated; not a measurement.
{"formula": "CuNiCr4Se8", "space_group": "F-43m", "property": "band gap", "method": {"name": "HSE06, without phonons or spin–orbit coupling", "program": "dft", "known_error": "In our tests HSE06 left no gap in two magnets that are measured to have one of about 1 eV or more."}, "notes": ["The calculation keeps the crystal's symmetry, so it could miss a gap that needs orbitals or charges to order, or atoms to pair.", "The remaining notes are on the crystal's structure and ground state.", "Without a U, r²SCAN can turn an insulating sulfide or selenide with moments into a metal, as r²SCAN did GaV₄S₈ in our tests, though most such metals had no gap in HSE06 either.", "r²SCAN can give a metal moments that are too large, or that the real one lacks, and can choose the wrong order."], "caution": "Some of these results are doubtful; see the notes after them.", "structure": {"cell": {"a": 10.362}, "sites": [["Cu", "4a", 0, 0, 0], ["Ni", "4c", 0.25, 0.25, 0.25], ["Cr", "16e", 0.6259, 0.6259, 0.6259], ["Se", "16e", 0.3811, 0.3811, 0.3811], ["Se", "16e", 0.8676, 0.8676, 0.8676]], "relaxed_in": "r²SCAN", "starting_structure": "a calculated one from the Materials Project"}, "values": {"band_gap_eV": 0.0}, "ground_state": {"method": "r²SCAN", "program": "dft", "energy_above_hull_meV_per_atom": 2, "band_gap_eV": 0.0, "magnetic_order": "ferrimagnetic"}, "notes_on_the_results": {"notes": ["Neither spin has a gap at the Fermi level in HSE06.", "HSE06's state is the lower of two that were found with the d or f orbitals filled differently, by 8 meV per atom."]}, "run_times": {"this_property": ["HSE06 single point with band energies (14 atoms, 4×4×4 k-mesh, bands at 4 k-points, spin-polarised): 7.5 min on 16 vCPUs (AMD EPYC).", "HSE06 single point with band energies (14 atoms, 4×4×4 k-mesh, bands at 4 k-points, spin-polarised): 5.0 min on 32 vCPUs (AMD EPYC).", "PBEsol+U single point, 4 runs (14 atoms, 2×2×2 k-mesh, spin-polarised): 7 to 49 s each on 4 vCPUs, summing to 2.0 min.", "PBEsol+U search for the lowest filling of the orbitals (14 atoms, 2×2×2 k-mesh, spin-polarised, light settings): 2.2 min on 4 vCPUs (AMD EPYC).", "PBEsol+U single point, 3 runs (14 atoms, 2×2×2 k-mesh, spin-polarised): 16 to 22 s each on 4 vCPUs (AMD EPYC), summing to 54 s.", "Together these used 5.0 vCPU-hours."]}}